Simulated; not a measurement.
{"step": "Rh(hfac)(CO)2* → Rh(CO)2* + hfac*", "covered_by": "CO*, 10 in the cell, or 5.6 a nm²", "abbreviations": {"hfac": "hexafluoroacetylacetonate, C5HO2F6"}, "face": "Rh(211)", "about": "Part of a network of reactions for the thermal atomic layer deposition of Rh on itself. The slab was cut from the crystal at rev-vdW-DF2's lattice (a = 3.811 Å), and is 8.4 Å thick, with its lowest 50% of atoms held. It has (111) terraces three atoms wide, between (100) steps. In rev-vdW-DF2's tests of this slab with Cl, CO and an adatom, a finer k-mesh than the energies' moved an energy of adsorption by up to 0.02 eV (1.3%), a wider cell (where the site was the same) by 0.006 eV (0.4%), and more held layers by 0.03 eV (1.7%), where the percentages are of those energies' mean size. The clean slab has no moment in rev-vdW-DF2, but r²SCAN+rVV10 has a magnetic state that is 2 meV an atom lower, which isn't used.", "method": "Plane-wave PAW DFT in our DFT code. rev-vdW-DF2 made the structures and vibrations, from starts that learned potentials proposed, and r²SCAN+rVV10, optB88-vdW and RPBE are single points on those structures. optB88-vdW is close kin to rev-vdW-DF2, so their agreement shows little. RPBE has no dispersion, so it binds large fragments too weakly, to the slab and to each other. A star marks what is adsorbed. Energies are electronic, with no zero-point energy unless they say so. PET-MAD ran with D3 dispersion. The slab is Rh120, with its lowest 60 atoms held, in a cell of 1.78 nm² by 27.5 Å, with a dipole correction. Its k-mesh is 2×2 shifted for structures and 2×2 shifted for energies, which are extrapolated from a Gaussian smearing of 0.2 eV. Each energy had a search for lower electronic states. rev-vdW-DF2's also tested for a magnet, and the other methods have spin only where it found one. In a bond or a structure the slab's atoms are marked (s) and the layer's (l), and z is from the slab's highest atom under the layer alone. Atoms count as bonded within 1.22 times the sum of their covalent radii plus 0.1 Å, and hollows of different stacking aren't told apart. Wavenumbers are with the slab held still, so by the reduced mass the stretch of a bond to one of its atoms is too low, by up to about half where that atom is much the lighter. The layer is held still too, so the stretch of a heavy atom's bond to one of its light atoms can be several times too low. The layer's copies are spectators, and whatever the equation names is added to them. Every structure has that same count, which stay whole on the slab but are arranged anew, and its energy is taken against the layer alone, as its own search arranged it, which needn't be the lowest way. What is added can squeeze the spectators into the rest of a small cell, which can cost more than on a wide face at this coverage. Only a metal atom that is added, bare or in a complex, may bond to spectators, and not if one of its ligands is their like. Any other bond to one counts as another species, and so as another step. Whether such a layer would form, or last at a process's temperature, isn't tested here. Each reactant and product is at its lowest found, in a cell of its own with the whole layer. But Rh(hfac)(CO)2* was sought by landing the free molecule, so a lower form may lie behind a barrier. A path may pass through such a form, and the values still count from the given one.", "the_layer_alone_in_rev-vdW-DF2": {"copies_by_their_bonds": {"C to 2 Rh": 10}}, "search": "The learned potential PET-MAD began 64 scans, tried tops in 176 further arrangements of the spectators, and refined the lowest. DFT tried 3 of its lowest paths, and a lower one may exist. Moves between sites, of the spectators too, are taken to be faster than the step.", "known_errors": ["Against 15 barriers of small molecules on Ru, Rh, Ir and NiAl, derived from measurements (three are those of functionals that match molecular beams, one of them RPBE), the mean absolute error was 0.41 eV (46% of the mean size) in rev-vdW-DF2, 0.50 (55%) in r²SCAN+rVV10, 0.35 (39%) in optB88-vdW and 0.16 (18%) in RPBE. On average rev-vdW-DF2 put the 7 from the gas 0.56 eV (77%) too low, the 5 splittings on the surface 0.29 eV (31%) too low and the 3 recombinations 0.28 eV (22%) too high. In rev-vdW-DF2, 29 differences between them of over 0.2 eV (0.87 on average) were 58% off, and 86% had the right sign. So rev-vdW-DF2 missed our pass mark (0.2 eV and 25%, with differences under 50% off and 85% right in sign). RPBE met it. Trends between faces are barely tested. No measured case had a halogen, a precursor or a large ligand, or was on Mo or a silicide.", "In all 26 whole reactions that were checked against tabulated enthalpies (of metal halides, carbonyls and RuO₄), all four methods put the way from the gaseous precursor to the film too far uphill, by a mean 1.6 to 1.9 eV a molecule (47% to 57% of the mean size). Their spread doesn't show this error, and how it's shared among the steps is unknown.", "That check is of clean faces. Among spectators only two values were checked, water's binding among O on Ru and CO's barrier to burning among O on Rh (with 0.44 of a layer, against the measured 0.5), and the mean absolute error was 0.18 eV (20% of the mean size) in rev-vdW-DF2, 0.33 (37%) in r²SCAN+rVV10, 0.18 (21%) in optB88-vdW and 0.27 (30%) in RPBE. These are too few for a pass.", "A lower arrangement may exist. A fragment that is no step's reactant has seldom had such a start.", "Of 161 random states and tops on covered faces, a search twice as long from another seed found one lower by over 0.1 eV for 29 (18%), by 1.12 eV at most, and only a higher one for 25. It found one for 1 of the 2 that had none.", "In 14 random cases with no spin in the narrower cells, VASP's r²SCAN+rVV10 gave the saddles' heights over their two ends within 0.008 eV of this program's on average (1.0% of their mean size), and 0.04 eV at worst."], "outcome": "The top is a saddle that was converged on DFT's forces, with a negative curvature along its mode. DFT relaxations from its two sides gave the structures before and after it. Those could stop at 0.05 eV/Å, so either may be a shelf and no true minimum. It's the highest point of a path of several stages, not all of which DFT followed. The reactants are still whole on both sides of this saddle, so it only changes how they're bound. A further search went on from there towards the products, and its top lies 0.30 eV lower in rev-vdW-DF2.", "top_above_the_reactants_eV": {"covered": {"rev-vdW-DF2": 1.19, "r²SCAN+rVV10": 1.32, "optB88-vdW": 1.34, "RPBE": 1.19, "range": "0.15 eV, 12% of their mean size (0.15 eV without RPBE)"}, "clean": {"rev-vdW-DF2": 0.55, "r²SCAN+rVV10": 0.56, "optB88-vdW": 0.59, "RPBE": 0.53}}, "top_above_the_free_molecule_eV": {"covered": {"rev-vdW-DF2": -1.29, "r²SCAN+rVV10": -2.0, "optB88-vdW": -1.21, "RPBE": 2.59, "range": "4.59 eV, 259% of their mean size (0.79 eV without RPBE)", "signs": "differ, but only by RPBE's"}, "clean": {"rev-vdW-DF2": -3.49, "r²SCAN+rVV10": -4.24, "optB88-vdW": -3.49, "RPBE": -0.97}}, "rise_of_the_top_from_the_clean_face_eV": {"rev-vdW-DF2": 2.2, "r²SCAN+rVV10": 2.24, "optB88-vdW": 2.28, "RPBE": 3.57, "range": "1.37 eV, 53% of their mean size (0.08 eV without RPBE)", "signs": "agree"}, "entrance": "PET-MAD pressed the molecule through the layer onto the slab and lifted it off in several ways, and DFT relaxed only the highest point of the lowest one or two, with the height of its centre held and springs that keep its bonds from stretching far, which can raise it. A point whose layer then moved by over 0.8 Å is passed over, so the easiest way in may be lower. It lay 4.9 Å from the slab, and at -0.18 eV against the free molecule in rev-vdW-DF2. So no clear barrier over the gas was seen, but the potential may hide one further in. The layer moved by up to 0.3 Å in that relaxation, so a point further in may lie higher.", "rates": {"about": "By transition-state theory, at kT/h over the highest in free energy of the top and the two sides, with no tunnelling, diffusion or count of equivalent paths. Where two fragments meet, a constant is per site, and is to be multiplied by both coverages. The adsorbate's atoms vibrate harmonically on a rigid slab, with imaginary modes and those under 50 cm⁻¹ raised to that, which understates the entropy of what is loosely bound. They leave out the layer's own vibrations and the entropy of its arrangements. The products apart have no energy here, so no rise to them is counted.", "°C": [200, 300, 400], "forward": {"rev-vdW-DF2_zero_point_change_to_the_top_eV": -0.03, "rev-vdW-DF2_prefactor_over_the_top_at_300_°C_per_s": "1.7e+13", "log10_rate_constant_per_s": {"rev-vdW-DF2": [0.8, 3.0, 4.6], "r²SCAN+rVV10": [-0.6, 1.9, 3.6], "optB88-vdW": [-0.8, 1.7, 3.4], "RPBE": [0.8, 3.0, 4.6], "range": [1.6, 1.3, 1.2], "range_without_RPBE": [1.6, 1.3, 1.2]}}, "from_the_gas": {"about": "Of an ideal gas that is trapped at every collision, and then either leaves or takes this step, on 15 sites a nm². It assumes a free way to where the path begins, which may be a ready hole in the layer, so the real chance may be orders of magnitude lower.", "collisions_per_site_and_s_at_10_Pa": [4200.0, 3800.0, 3500.0], "log10_chance_per_collision_if_the_way_in_is_free": {"rev-vdW-DF2": [0.0, 0.0, 0.0], "r²SCAN+rVV10": [0.0, 0.0, 0.0], "optB88-vdW": [0.0, 0.0, 0.0], "RPBE": [-33.5, -28.7, -25.3], "range": [33.5, 28.7, 25.3], "range_without_RPBE": [0.0, 0.0, 0.0]}}}, "in_rev-vdW-DF2": {"apart": {"Rh(hfac)(CO)2*": "Rh to 4 Rh; C to 1 Rh (×4)"}, "along_the_path": {"before": {"eV_against_the_top_on_the_structures_mesh": -0.29, "parting_Rh1–O6_Å": 2.2, "bonded": "Rh to 5 Rh; C to 1 Rh (×4); O to 2 Rh"}, "top": {"eV_against_the_top_on_the_structures_mesh": 0.0, "parting_Rh1–O6_Å": 2.28, "bonded": "Rh to 5 Rh; C to 1 Rh (×4); O to 1 Rh"}, "after": {"eV_against_the_top_on_the_structures_mesh": -0.75, "parting_Rh1–O6_Å": 2.22, "bonded": "Rh to 5 Rh; C to 1 Rh (×3); C to 2 Rh; O to 1 Rh"}}, "at_the_top": {"bonds_to_the_slab_Å": {"Rh1–Rh(s)": [2.72, 2.74, 2.75, 2.77, 2.77], "C2–Rh(s)": [1.98], "C4–Rh(s)": [1.98], "C8–Rh(s)": [2.16], "C10–Rh(s)": [2.11], "O11–Rh(s)": [2.35]}, "own_bonds_Å": {"Rh1–C2": 2.05, "C2–O3": 1.17, "Rh1–C4": 2.04, "C4–O5": 1.17, "Rh1–O6": 2.28, "O6–C7": 1.24, "C7–C8": 1.46, "C8–C10": 1.48, "C10–O11": 1.33, "C10–C12": 1.54, "C12–F13": 1.35, "C12–F14": 1.36, "C12–F15": 1.35, "C7–C16": 1.56, "C16–F17": 1.32, "C16–F18": 1.38, "C16–F19": 1.35}, "bader_charge_e": -0.64, "bader_charges_e": {"Rh1": 0.41, "C2": 0.87, "O3": -1.03, "C4": 0.9, "O5": -1.03, "O6": -1.08, "C7": 0.92, "C8": -0.12, "C10": 0.6, "O11": -0.98, "C12": 1.76, "F13": -0.61, "F14": -0.63, "F15": -0.62, "C16": 1.77, "F17": -0.61, "F18": -0.63, "F19": -0.61}, "work_function_eV": {"the_layer_alone": 6.59, "with_it": 6.52}, "wavenumbers_cm-1": "55i 34 41 49 52 62 70 79 81 95 105 114 128 144 167 195 198 231 233 248 261 306 313 338 353 360 380 401 412 417 427 434 488 502 539 552 600 648 692 725 760 817 921 979 1013 1048 1075 1108 1135 1166 1227 1238 1345 1553 1855 1886 3016", "to_the_nearest_spectators_Å": ["C4–C(l) 2.76", "F17–O(l) 2.86", "O11–C(l) 2.96"], "structure_Å": "Rh1 0.00 0.00 0.81; C2 -0.71 -1.77 1.56; O3 -0.39 -2.29 2.56; C4 -1.55 0.91 1.78; O5 -1.66 1.26 2.88; O6 1.20 1.32 2.23; C7 2.32 1.85 2.38; C8 3.62 1.38 1.91; H9 4.46 1.83 2.45; C10 3.73 -0.09 1.74; O11 2.71 -0.75 1.22; C12 4.51 -0.83 2.84; F13 3.82 -0.80 4.00; F14 4.73 -2.14 2.53; F15 5.71 -0.25 3.05; C16 2.37 3.11 3.30; F17 1.19 3.37 3.87; F18 2.75 4.22 2.58; F19 3.29 2.94 4.27; Rh(s) -0.31 1.24 -1.61; Rh(s) 0.25 -1.38 -1.59; Rh(s) 2.11 0.37 -0.86; Rh(s) -2.50 0.85 0.04; Rh(s) -1.90 -1.84 -0.01; Rh(s) 3.95 2.12 -0.09; Rh(s) 4.61 -0.48 -0.13; C(l) -4.02 1.89 1.02; O(l) -0.18 3.80 1.40; C(l) 2.53 -3.66 0.72"}}, "notes": ["Rh(hfac)(CO)2* is bound differently on the clean face (Rh to 5 Rh; C to 1 Rh (×4); O to 1 Rh), so the two faces' values are of unlike states.", "In RPBE the reactant lies above the free molecule at this structure, so barriers and rates from that state mean little there."], "run_times": ["a search for a fragment's layers with the learned potential PET-MAD (192 atoms): 8,826 s on 16 vCPUs (AMD EPYC).", "anneals by molecular dynamics, and relaxations with a learned potential, and not DFT (140 atoms): 63 s on one shared H100.", "relaxations with a learned potential, and not DFT (140 atoms): 2 s on one shared H100.", "rev-vdW-DF2 relaxation of a slab in our DFT code, 4 runs (140 atoms): 772 to 2,329 s each on 16 vCPUs (AMD EPYC, Intel Xeon).", "rev-vdW-DF2 single point on a slab in our DFT code, with a search for lower electronic states, 4 runs (140 to 159 atoms): 136 to 1,999 s each on 16 vCPUs (AMD EPYC, Intel Xeon).", "a search for a fragment's poses with the learned potential PET-MAD (139 atoms): 3,197 s on 16 vCPUs (Intel Xeon).", "a search for a step's saddles with the learned potential PET-MAD, 3 runs (139 to 159 atoms): 2,907 to 8,998 s each on 16 vCPUs (AMD EPYC, Intel Xeon).", "a search for a fragment's poses among spectators with the learned potential PET-MAD (159 atoms): 1,804 s on 16 vCPUs (AMD EPYC).", "rev-vdW-DF2 search for a saddle and its ends in our DFT code, with the learned potential PET-MAD choosing the steps, 2 runs (159 atoms): 5,460 to 5,502 s each on 16 vCPUs (AMD EPYC, Intel Xeon).", "r²SCAN+rVV10 single point on a slab in our DFT code, with a search for lower electronic states, 2 runs (140 to 159 atoms): 267 to 338 s each on 16 vCPUs (AMD EPYC, Intel Xeon).", "optB88-vdW single point on a slab in our DFT code, with a search for lower electronic states, 2 runs (140 to 159 atoms): 204 to 211 s each on 16 vCPUs (AMD EPYC, Intel Xeon).", "RPBE single point on a slab in our DFT code, with a search for lower electronic states, 2 runs (140 to 159 atoms): 82 to 104 s each on 16 vCPUs (AMD EPYC).", "rev-vdW-DF2 force constants of an adsorbate by finite differences in our DFT code, 4 runs (159 atoms): 1,891 to 4,048 s each on 16 vCPUs (Intel Xeon)."]}